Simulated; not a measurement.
{"formula": "Au2GaAlSe4", "space_group": "I-4", "property": "band gap under pressure", "method": {"name": "r²SCAN+rVV10, from cells of slightly less and more volume with the shape and atoms relaxed, at 0 K", "program": "dft", "known_error": "In our tests of r²SCAN on nine mostly stiff crystals without moments, the gap's dE/d ln V was on average 1.0 eV from the measured one and its dE/dP 7 meV per GPa, though a soft crystal's error per GPa can be many times that."}, "notes": ["The remaining notes are on the crystal's structure and ground state.", "The ground state's two gaps alone don't show whether spin–orbit coupling has inverted the bands."], "caution": "Some of these results are doubtful; see the notes after them.", "structure": {"cell": {"a": 5.882, "c": 11.111}, "sites": [["Au", "2a", 0, 0, 0], ["Au", "2c", 0, 0.5, 0.25], ["Ga", "2b", 0, 0, 0.5], ["Al", "2d", 0, 0.5, 0.75], ["Se", "8g", 0.223, 0.2511, 0.6258]], "relaxed_in": "r²SCAN+rVV10", "starting_structure": "a calculated one from the Open Quantum Materials Database"}, "values": {"gap_slope_with_pressure_meV_per_GPa": 50.2, "gap_slope_with_log_volume_eV": -3.54, "least_direct_gap_slope_with_log_volume_eV": -3.54, "hydrostatic_bulk_modulus_GPa": 70.5}, "ground_state": {"method": "r²SCAN+rVV10", "program": "dft", "energy_above_hull_meV_per_atom": 112, "band_gap_eV": 0.16, "band_gap_with_spin_orbit_eV": 0.1, "magnetic_order": "none"}, "notes_on_the_results": {"notes": ["With 1% less and more volume (steps of 0.01 in ln V), and the shape and atoms relaxed, the pressure changes by +0.72 and −0.69 GPa, which is a bulk modulus of 70.5 GPa. Each 1% of volume changes a by 0.30% and c by 0.41%.", "The r²SCAN+rVV10 gap changes by +35 meV when squeezed and by −36 meV when stretched, so dE/d ln V is −3.54 eV and dE/dP is 50.2 meV per GPa.", "The gap stays direct, so the least direct gap has nearly the same slope.", "A small strain leads to a lower energy, so the structure may be unstable, and these results are for it with its symmetry kept.", "Spin–orbit coupling may invert the bands, and these values, which leave it out, could then be far off.", "The remaining notes are on the crystal's structure and ground state.", "In r²SCAN+rVV10, a gap as narrow as this crystal's is often half the real one, or less."]}, "run_times": {"this_property": ["r²SCAN+rVV10 relaxation in a fixed cell, 5 runs (8 atoms, 200 k-points): from 4 s (1 step) to 19 s (2 steps) on 16 vCPUs, summing to 59 s.", "r²SCAN+rVV10 single point with band energies, 3 runs (8 atoms, 128 k-points, bands at 97 k-points): 5 to 17 s each on 16 vCPUs, summing to 28 s.", "Together these used 23 vCPU-minutes."]}}